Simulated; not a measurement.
{"formula": "Na2BaSnS4", "space_group": "I-42m", "property": "electric field gradients and quadrupole couplings", "method": {"name": "r²SCAN+rVV10", "program": "dft", "known_error": "In our tests on 74 crystals, 83 quadrupole couplings of various elements lay typically 10% from the measured ones, and within 25% four times in five, though small ones can be far off."}, "notes": ["The gradients are for atoms at rest. Vzz is the tensor's principal value of largest size. A coupling is the size of eQVzz/h, for the isotope's tabulated quadrupole moment Q (Stone, IAEA, INDC(NDS)-0833, 2021).", "Spin–orbit coupling is left out, which can move the gradients at and beside Sn. In our tests it moved some heavy elements' by next to nothing, and Bi's in Bi₂Se₃ by over half.", "The remaining notes are on the crystal's structure and ground state.", "The gap in r²SCAN+rVV10 is typically 20 to 30% too narrow, by our tests."], "caution": "The crystal's structure or ground state is in some doubt; see the notes after the results.", "structure": {"cell": {"a": 7.229, "c": 7.995}, "sites": [["Na", "4d", 0, 0.5, 0.25], ["Ba", "2a", 0, 0, 0], ["Sn", "2b", 0, 0, 0.5], ["S", "8i", 0.1947, 0.1947, 0.3325]], "relaxed_in": "r²SCAN+rVV10", "starting_structure": "a calculated one, made by putting other elements into a structure from the Materials Project or the Crystallography Open Database and relaxing it with the learned potential PET-OMat"}, "values": {"sites": {"Na": {"Vzz_1e21_V_per_m2": 2.02, "asymmetry": 0.0, "Vzz_axis": "along c", "isotope": "23Na", "quadrupole_coupling_size_MHz": 5.07, "highest_NQR_line_MHz": 2.53}, "Ba": {"Vzz_1e21_V_per_m2": -4.96, "asymmetry": 0.0, "isotope": "137Ba", "quadrupole_coupling_size_MHz": 28.3, "highest_NQR_line_MHz": 14.2}, "Sn": {"Vzz_1e21_V_per_m2": 1.65, "asymmetry": 0.0}, "S": {"Vzz_1e21_V_per_m2": 13.3, "asymmetry": 0.18, "isotope": "33S", "quadrupole_coupling_size_MHz": 22.3, "highest_NQR_line_MHz": 11.2}}}, "ground_state": {"method": "r²SCAN+rVV10", "program": "dft", "energy_above_hull_meV_per_atom": 13, "magnetic_order": "none"}, "notes_on_the_results": {"notes": ["The remaining notes are on the crystal's structure and ground state.", "The crystal lies 13 meV per atom above another structure of this formula, one from our own calculations in space group I-42d."]}, "run_times": {"this_property": ["r²SCAN+rVV10 single point with electric field gradients (8 atoms, 192 k-points): 20 s on 4 vCPUs (Intel Xeon)."]}}